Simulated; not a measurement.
{"formula": "Bi2Se3", "space_group": "R-3m", "property": "dielectric response", "method": {"name": "r²SCAN perturbation theory for the field, and r²SCAN+rVV10 finite displacements for the vibrations, at 0 K", "program": "dft", "known_error": "In our tests of r²SCAN on salts of Pb or Bi, without spin–orbit coupling, the static permittivity was typically 17% from the measured one and up to 68% (12 crystals), and the electronic permittivity was typically 26% too low where it was over 10 (6 crystals)."}, "notes": ["The indices and the reflectance, at normal incidence, hold well below the gap and above the vibrations, and the polarisability is by Clausius and Mossotti's relation. A single permittivity is a mean over directions, and the single index and the reflectance follow from the mean electronic permittivity. The principal indices are listed lowest first, and the birefringence is their spread.", "Tensors have x along a and y in the plane of a and b, and a Born tensor is that of the atom at its site's listed position, with a row for each direction of the field. An element's sites are numbered in the structure's order.", "The listed frequencies are harmonic, at Γ and transverse, with each degenerate set given once. Stability away from Γ wasn't calculated.", "The remaining notes are on the crystal's structure and ground state.", "Without spin–orbit coupling, the gap in r²SCAN+rVV10 of a compound of Pb, Bi or Po can be far wider than the real one, as it is in PbTe and Bi₂Te₃.", "With spin–orbit coupling a gap in r²SCAN+rVV10 is usually too narrow, so it needn't be nearer the real one than the gap without."], "caution": "Some of these results are doubtful; see the notes after them.", "structure": {"cell": {"a": 4.144, "c": 29.347}, "sites": [["Bi", "6c", 0, 0, 0.3992], ["Se", "3a", 0, 0, 0], ["Se", "6c", 0, 0, 0.2145]], "relaxed_in": "r²SCAN+rVV10", "starting_structure": "a measured one from the Crystallography Open Database"}, "values": {"static_permittivity": 57.9, "electronic_permittivity": 15.8, "ionic_permittivity": 42.1, "refractive_index": 3.97, "principal_refractive_indices": [3.358, 4.249, 4.249], "birefringence": 0.891, "reflectance_below_the_gap": 0.358, "electronic_polarisability_Å3_per_formula_unit": 28.9, "static_permittivity_tensor": [[79.8, 0, 0], [0, 79.8, 0], [0, 0, 14.2]], "electronic_permittivity_tensor": [[18.1, 0, 0], [0, 18.1, 0], [0, 0, 11.3]], "born_charges_e": [{"site": "Bi", "mean": 5.16, "tensor": [[6.5, 0, 0], [0, 6.5, 0], [0, 0, 2.48]]}, {"site": "Se1", "mean": -4.29, "tensor": [[-4.82, 0, 0], [0, -4.82, 0], [0, 0, -3.21]]}, {"site": "Se2", "mean": -3.02, "tensor": [[-4.09, 0, 0], [0, -4.09, 0], [0, 0, -0.87]]}], "infrared_active_frequencies_cm-1": [77, 136, 150, 170], "permittivity_that_each_adds": [40.5, 0.66, 0.74, 0.24], "other_optical_frequencies_cm-1": [40, 73, 137, 183], "highest_polar_longitudinal_frequency_cm-1": 180}, "measured": ["The measured highest Raman-active phonon that isn't an LO mode is 178 cm⁻¹, at 4 K, by Raman scattering, on a single crystal (Tian et al., Physical Review B, 2017).", "The measured static permittivity is 113, in the basal plane, at 15 K, from far-infrared reflectivity, on a single crystal (Richter et al., Physica Status Solidi B, 1977).", "The measured electronic permittivity is 29, in the basal plane (quoted by Richter et al., Physica Status Solidi B, 1977).", "A measured frequency includes anharmonicity, which a harmonic one leaves out, and a mode that the measurement doesn't see can lie higher.", "A static permittivity can change greatly with temperature where a phonon is soft.", "Measured: electronic permittivity 29 (in the basal plane, 298 K, free-carrier (Drude) part separated, infrared reflectance oscillator fit).", "Measured: electronic permittivity 29 (in the basal plane, 298 K, from oscillator fit, free-carrier term separated, infrared reflectance).", "Measured: highest zone-centre phonon 174 cm⁻¹ (rhombohedral, Raman spectroscopy).", "Measured: static permittivity 113 (in the basal plane).", "Measured: static permittivity 100 (rhombohedral layered (tetradymite type), single crystal, in the basal plane, 300 K, far-infrared reflectivity)."], "ground_state": {"method": "r²SCAN+rVV10", "program": "dft", "energy_above_hull_meV_per_atom": 0, "magnetic_order": "none"}, "notes_on_the_results": {"notes": ["Of the 42.1 that the ions add to the mean permittivity, 40.5 comes from the vibration at 77 cm⁻¹ (kinetic energy 67% Se and 33% Bi). The polar vibrations' mean frequency, weighted by what each adds and taken over inverse squares, is 78 cm⁻¹.", "The lowest optical vibration's kinetic energy is 84% Bi and 16% Se, and the highest one's 69% Se and 31% Bi.", "Spin–orbit coupling closes the gap in r²SCAN+rVV10, so these values, which leave it out, may be far off.", "With so narrow a gap the electronic permittivity can be far off.", "The structure's symmetry forbids piezoelectricity."]}, "run_times": {"this_property": ["r²SCAN+rVV10 finite-difference Γ-point phonons with their ground state (5 atoms, 338 k-points): 70 s on 16 vCPUs (AMD EPYC).", "r²SCAN DFPT permittivity and Born charges with their ground state (5 atoms, 338 k-points, 3,136-point k-mesh for the field's response in a reduced basis): 23 min on 16 vCPUs (Intel Xeon).", "Together these used 6.4 vCPU-hours."]}}